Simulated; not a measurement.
{"formula": "ZnTiO3", "space_group": "R-3", "property": "point defect", "of": {"defect": "Cl on O's site"}, "method": {"name": "r²SCAN supercell at one k-point, searched from several starting structures in PBEsol, relaxed in VASP, given its energies by single points in our DFT code, corrected for its size, and set against HSE06's band edges, with VASP's changes of energy in a larger supercell of 190 atoms", "program": "VASP 6.6.1 for the supercells' structures, with our DFT code for their energies, our DFT code for the band edges and the permittivity, and pydefect 0.10.1 for the correction", "known_error": "Twenty donors' levels were 0.15 eV from measured ones on average, but the seven deeper than 0.1 eV were 0.4 off and the worst 1.4; formation energies were 0.5 eV off for Schottky and Frenkel pairs, nearly all in halides, and a like calculation of neutral oxygen vacancies was 0.8 eV off; those tests had no larger supercell. All those tests but the oxygen vacancies' had VASP's energies for the supercells, and not our DFT code's. The cells weren't relaxed again in our DFT code, which would usually change the energies only slightly. A capture's relaxation and emission peak are more sensitive to that."}, "notes": ["Charges from +1 to −1 were calculated, in a supercell of 80 atoms whose images lie 10.1 Å apart. There, at one mean-value k-point, away from Γ, VASP relaxed 14 defect structures with PBEsol, and then, with r²SCAN, the best at each charge that the defect held. A relaxation stops, often at its first step in the second functional, once it is predicted to gain under 4 meV more in the first or 8 meV in the second, and that gain is counted. One that runs out of steps may have up to 50 meV left. The size correction (after Kumagai and Oba) uses a static permittivity of 20 to 26 by axis.", "Only the nearest neighbours are listed, so longer bonds may be left out. In such a compound of Ti, HSE06's gap may be too wide as well as too narrow, and the levels' depths err with it. The edges' error also passes into the formation energies of charged states, and of those with a shallow or localised carrier.", "The remaining notes are on the crystal's structure and ground state.", "In a wide-gap oxide of Ti, V, Nb, Ta, Mo or W, the gap in r²SCAN is typically 0 to 15% below the measured edge of absorption, by our tests."], "caution": "Some of these results are doubtful; see the notes after them.", "values": {"host_band_gap_eV": 4.77, "stable_charges": [1, 0], "further_charges_may_be_stable": true, "transition_levels": [{"charges": "+1/0", "above_valence_band_eV": 3.88, "below_conduction_band_eV": 0.89, "kind": "electron localised at the defect"}], "formation_energy_with_fermi_level_at_valence_band_top_eV": {"+1": -1.34, "0": 2.53}, "formation_energy_with_fermi_level_in_mid_gap_eV": 1.04, "growth_for_these_energies": {"favours_the_defect": "most", "chemical_potentials_from_elements_at_0_K_eV": {"Cl": -2.07, "O": -3.27}, "in_equilibrium_with": ["the phases into which the crystal would decompose, in its place", "elemental Zn", "solid ZnO from the Materials Project", "solid ZnCl₂ from the Materials Project"]}, "unpaired_electrons": {"+1": 0, "0": 1}, "capture_of_a_carrier": {"charge_before": 0, "captures": "hole", "zero_phonon_line_eV": 3.88, "relaxation_energy_eV": 0.85, "mean_phonon_energy_meV": 66, "huang_rhys_factor": 12.9, "classical_barrier_to_nonradiative_capture_eV": 2.67, "emission_peak_if_radiative_eV": 3.02, "emission_width_at_300_K_eV": 0.61}}, "structure": {"cell": {"a": 5.071, "c": 13.874}, "sites": [["Zn", "6c", 0, 0, 0.1395], ["Ti", "6c", 0, 0, 0.3542], ["O", "18f", 0.0163, 0.3702, 0.9209]], "relaxed_in": "r²SCAN", "starting_structure": "a calculated one from the Materials Project"}, "ground_state": {"method": "r²SCAN", "program": "our DFT code", "energy_above_hull_meV_per_atom": 9, "magnetic_order": "none"}, "notes_on_the_results": {"notes": ["Aligned by the mean electrostatic potential, HSE06's valence-band top lies 0.78 eV below r²SCAN's, and its conduction-band bottom 0.54 eV above r²SCAN's, whose gap is 3.45 eV with the supercell's settings. Unless it is said below, a deep level stays put while those edges move, so its depth changes by that edge's shift.", "The formation energies and levels are from single points in our DFT code with r²SCAN, at the same k-point, on the structures that VASP relaxed: the perfect cell's and the defect's at charges of +1 and 0, and also as the trapped electron distorts it. The elements' energies are our DFT code's too, as the chemical potentials are. The structures, the spins, the orbitals that decide which states count, the changes in the larger supercell and the relaxation that follows a capture are VASP's. So are r²SCAN's own gap and band edges above, and the energy by which the perfect crystal traps a carrier, which therefore compares only roughly with the energies here.", "With r²SCAN, VASP also relaxed the states that are stable or nearly so in a larger supercell, of 190 atoms whose images lie 13.6 Å apart, and corrected them likewise. That changed their energies by −0.04 eV at +1 and −0.03 eV at 0 with the electron trapped. The results include those changes, while the structures, the relaxation that follows a capture and any other state's energy are the first cell's. Counting from the valence-band top, the first cell alone gave (+1/0) at 3.86 eV.", "At the level (+1/0) the electron is localised on a pair of Ti that were 2.85 Å apart. Its energy is taken from the orbital that it fills, in the distorted cell with that orbital empty, since r²SCAN would spread it out, and moves with the conduction-band bottom from r²SCAN to HSE06. It isn't known whether the defect can turn negative, since no starting structure put a second electron into the first one's distortion.", "At a charge of +1, it has 2 Zn at 2.23 to 2.38 Å and 2 Ti at 2.36 to 2.46 Å, where O had 2 Ti at 1.87 to 2.09 Å and 2 Zn at 2.02 to 2.23 Å, and lies 0.3 Å off the site. At a charge of 0 the defect has the localised electron. It is shared by two Ti, which close from 2.85 to 2.69 Å and hold 46% and 34% of its orbital.", "These energies put the crystal 9 meV per atom above its competing phases of other formulas, which is within the functional's error, so it is taken as level with them, which narrows the chemical potentials' range or fixes them.", "At a charge of 0 the defect can capture a hole from the valence-band top, which frees 3.88 eV. The atoms then move, by 1.8 amu^½ Å in mass-weighted distance, and give 0.85 eV to phonons, so the emission peaks at 3.02 eV. Of that relaxation, 0.30 eV is the correction for the cell's size, mostly for the ions' polarisation beyond it. The motion and its forces are only those within the cell. By the forces that set off that motion, the phonons' mean energy is 66 meV, and so the Huang–Rhys factor is 13. That makes the band 0.56 eV wide at half its height in the cold, and 0.61 eV at 300 K. The two states' parabolas cross 2.7 eV up, which is the classical barrier to capture without light. Any error in HSE06's gap passes into these energies. Stiff modes rule the phonons' mean energy, so the Huang–Rhys factor is a lower bound. The hole is taken from its band's edge, though by this method it first traps itself in this crystal, by perhaps 0.26 eV, which would lower the zero-phonon line by as much. In our tests in GaN, this method's emission peaks were 0.15 to 0.9 eV too low.", "At a charge of −1 the extra electrons spread widely from each of the search's usual starting structures that settled in PBEsol, whose conduction band lies too low. A DX centre isn't ruled out.", "By this method an electron also traps itself in the perfect crystal, by 0.50 eV, so no more than the rest of its depth binds it to the defect.", "Cl₂ and O₂ are taken as no richer than at 1000 K and 1 bar, and all else is at 0 K. With the Fermi level less than 1.34 eV above the valence-band top its energy is below zero, so it would form until it had pushed the Fermi level back. The supercell's shape and volume were held, and the strain around this Cl reaches its images, so the formation energies may be too high or too low.", "The remaining notes are on the crystal's structure and ground state.", "Only estimates put some other structures of this formula higher, so one may still be lower. They rest partly on a stored DFT result in our DFT code's r²SCAN, and partly on structures that a learned potential relaxed, and DFT didn't."]}, "run_times": {"this_property": ["Our DFT code, r²SCAN single point, 5 runs: from 4 s (10 atoms, 98 k-points) to 45 s (80 atoms, 1 k-point, spin-polarised) on 4 vCPUs, summing to 1.9 min.", "Our DFT code, HSE06 single point with band energies (10 atoms, 4×4×4 k-mesh, bands at 4 k-points): 33 s on 16 vCPUs (AMD EPYC).", "Our DFT code, r²SCAN single point with band energies (10 atoms, 6×6×6 k-mesh, bands at 4 k-points): 7 s on 4 vCPUs (AMD EPYC).", "Our DFT code, r²SCAN DFPT Γ-point phonons, permittivity and Born charges with their ground state (10 atoms, 98 k-points, further k-points of its own for the field's response): 13 s on 16 vCPUs (AMD EPYC).", "pydefect, finite-size charge corrections, 20 runs: 2 to 5 s each on 4 vCPUs, summing to 50 s.", "Our DFT code, r²SCAN single point with band energies (10 atoms, 6×6×6 k-mesh, bands at 18 k-points): 17 s on 4 vCPUs (Intel Xeon).", "Its runs, timed or not, include those on the perfect crystal, and any on an element, but not those behind its hull of competing phases."]}}